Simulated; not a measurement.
{"formula": "ZrPd5Au6", "space_group": "Cmmm", "property": "relaxed structure and formation energy", "method": {"name": "r²SCAN", "program": "our DFT code", "known_error": "On alloys and other crystals with few anions or none in our tests, it missed measured formation enthalpies by 0.05 eV per atom and volumes by 1.5% on average. Its competing phases and elements may have used any of our builds. Put on one zero, their energies agreed within 0.13 meV per atom in nine of ten, but about one magnetic run in fifty ended in another state."}, "notes": ["A learned potential took the relaxation's first steps, and DFT finished it. No distortion of lower symmetry was looked for, except any that an order of spins or orbitals brings, so the crystal may be unstable against one.", "The values with spin–orbit coupling rest on a further run, with no atom moved. All the others leave it out. In our tests on six compounds, our DFT code and VASP differed by 0.01 eV per atom on average in the coupling's effect on the formation energy.", "The hull is built from a list of measured and predicted phases of these elements, in the same method. Most of those were relaxed by a learned potential and then loosely by DFT, which in a few left the potential's cell as it was.", "In our tests the cohesive energies of 22 transition metals missed by 0.4 eV per atom on average, and a compound carries its elements' errors in proportion.", "The states at the Fermi level are averaged over about 0.1 eV.", "A label such as Pd1 counts that element's sites, in the structure's order.", "The formation energy is relative to ω-Zr (lower in r²SCAN than its usual form), fcc Pd (ferromagnetic in r²SCAN, unlike the real metal; the moments lower that metal by about 10 meV per Pd atom) and fcc Au.", "Our list of phases has no other structure of this formula, so none was compared."], "structure": {"cell": {"a": 4.034, "b": 12.19, "c": 8.083}, "sites": [["Zr", "2a", 0, 0, 0], ["Pd", "2d", 0, 0, 0.5], ["Pd", "4i", 0, 0.3394, 0], ["Pd", "4j", 0, 0.3344, 0.5], ["Au", "4l", 0, 0.5, 0.255], ["Au", "8n", 0, 0.1679, 0.2528]], "relaxed_in": "r²SCAN", "before_relaxation": {"source": "a calculated one from the Alexandria database", "space_group": "Cmmm", "cell": {"a": 4.085, "b": 12.348, "c": 8.111}, "sites": [["Zr", "2a", 0, 0, 0], ["Pd", "2d", 0, 0, 0.5], ["Pd", "4i", 0, 0.3392, 0], ["Pd", "4j", 0, 0.3344, 0.5], ["Au", "4l", 0, 0.5, 0.2549], ["Au", "8n", 0, 0.1678, 0.2525]]}}, "values": {"formation_energy_eV_per_atom": -0.313, "energy_above_hull_meV_per_atom": 42, "cohesive_energy_eV_per_atom": 4.21, "band_gap_eV": 0.0, "states_at_fermi_level_per_eV_per_atom": 0.41, "unenhanced_sommerfeld_coefficient_mJ_per_K2_per_mol_of_atoms": 0.97, "density_g_per_cm3": 15.08, "volume_Å3_per_atom": 16.56, "magnetic_order": "none", "formation_energy_with_spin_orbit_eV_per_atom": -0.328, "band_gap_with_spin_orbit_eV": 0.0, "states_at_fermi_level_with_spin_orbit_per_eV_per_atom": 0.41, "dimensions_of_bonding": 3, "is_polar": false, "nearest_neighbours_Å": {"Zr–Pd": 2.81, "Pd–Au": 2.83}, "neighbours": {"Zr": "4 Pd at 2.81 Å and 8 Au (4 at 2.88 and 4 at 2.89 Å) [cuboctahedron]", "Pd1": "8 Au (4 at 2.83 and 4 at 2.86 Å) and 4 Pd at 2.85 Å [cuboctahedron]", "Pd2": "2 Zr at 2.81 Å, 8 Au (2 at 2.84, 4 at 2.87 and 2 at 2.92 Å) and 2 Pd at 2.97 Å [cuboctahedron]", "Pd3": "8 Au (2 at 2.83, 4 at 2.84 and 2 at 2.85 Å) and 4 Pd (2 at 2.85 and 2 at 2.88 Å) [cuboctahedron]", "Au1": "6 Pd (4 at 2.83 and 2 at 2.84 Å), 4 Au at 2.87 Å and 2 Zr at 2.88 Å [cuboctahedron]", "Au2": "7 Pd at 2.84 to 2.92 Å, 4 Au (2 at 2.84 and 2 at 2.87 Å) and 1 Zr at 2.89 Å [cuboctahedron]"}, "lowest_mixture_of_other_formulas": [{"formula": "ZrPd6Au5", "space_group": "Cmmm", "share_of_atoms": 0.476, "formation_energy_eV_per_atom": -0.382, "structure_is_from": "Alexandria"}, {"formula": "ZrPd3Au4", "space_group": "Immm", "share_of_atoms": 0.349, "formation_energy_eV_per_atom": -0.449, "structure_is_from": "OQMD"}, {"formula": "Pd3Au8", "space_group": "C2/m", "share_of_atoms": 0.175, "formation_energy_eV_per_atom": -0.099, "structure_is_from": "Alexandria"}], "energy_above_that_mixture_meV_per_atom": 42}, "notes_on_the_results": {"notes": ["No lower state came from starting with parallel or opposed spins."]}, "run_times": {"relaxation_and_ground_state": ["The learned potential PET-MAD, first guess at the structure, which DFT may not use (12 atoms): 15 s on 4 vCPUs (AMD EPYC).", "Our DFT code, r²SCAN single point, 10 runs (12 atoms): from 20 s (162 k-points, light settings) to 59 s (432 k-points) on 4 vCPUs (Intel Xeon), summing to 5.6 min.", "Our DFT code, r²SCAN single point, 3 runs (24 atoms, spin-polarised, light settings): from 9 s (72 k-points) to 27 s (81 k-points) on 16 vCPUs, summing to 60 s.", "Our DFT code, r²SCAN relaxation, 2 runs (12 atoms): 11 s (216 k-points, 7 steps) and 33 s (432 k-points, 4 steps) on 16 vCPUs.", "Our DFT code, r²SCAN single point with band energies (12 atoms, 240 k-points, bands at 193 k-points): 23 s on 16 vCPUs (Intel Xeon).", "Our DFT code, r²SCAN single point with density of states (12 atoms, 96 k-points, 768-point k-mesh for the density of states): 19 s on 16 vCPUs (Intel Xeon).", "Our DFT code, r²SCAN+SOC single point with density of states (12 atoms, 96 k-points, 768-point k-mesh for the density of states): 55 s on 16 vCPUs (Intel Xeon).", "Together these used 77 vCPU-minutes."]}}